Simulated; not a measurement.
{"formula": "Ag2Zn9Al", "space_group": "P4/mmm", "property": "relaxed structure and formation energy", "method": {"name": "r²SCAN", "program": "dft", "known_error": "On alloys and other crystals with few anions or none in our tests, it missed measured formation enthalpies by 0.05 eV per atom and volumes by 1.5% on average. Its competing phases and elements may have used any of our builds. Put on one zero, their energies agreed within 0.13 meV per atom in nine of ten, but about one magnetic run in fifty ended in another state."}, "notes": ["A learned potential took the relaxation's first steps, and DFT finished it. No distortion of lower symmetry was looked for, except any that an order of spins or orbitals brings, so the crystal may be unstable against one.", "The hull is built from a list of measured and predicted phases of these elements, in the same method. Most of those were relaxed by a learned potential and then loosely by DFT, which in a few left the potential's cell as it was.", "In our tests the cohesive energies of 22 transition metals missed by 0.4 eV per atom on average, and a compound carries its elements' errors in proportion.", "The states at the Fermi level are averaged over about 0.1 eV.", "A label such as Zn1 counts that element's sites, in the structure's order.", "The formation energy is relative to fcc Ag, hcp Zn and fcc Al.", "Our list of phases has no other structure of this formula, so none was compared."], "caution": "Some of these results are doubtful; see the notes after them.", "values": {"formation_energy_eV_per_atom": 0.023, "energy_above_hull_meV_per_atom": 53, "cohesive_energy_eV_per_atom": 1.86, "band_gap_eV": 0.0, "states_at_fermi_level_per_eV_per_atom": 0.27, "unenhanced_sommerfeld_coefficient_mJ_per_K2_per_mol_of_atoms": 0.63, "density_g_per_cm3": 7.75, "volume_Å3_per_atom": 14.85, "magnetic_order": "none", "dimensions_of_bonding": 3, "is_polar": false, "nearest_neighbours_Å": {"Ag–Zn": 2.74, "Zn–Al": 2.74, "Zn–Zn": 2.74}, "neighbours": {"Ag": "12 Zn (4 at 2.74, 4 at 2.78 and 4 at 2.79 Å) [cuboctahedron]", "Zn1": "4 Al at 2.74 Å and 8 Zn at 2.74 Å [cuboctahedron]", "Zn2": "8 Zn (4 at 2.74 and 4 at 2.75 Å) and 4 Ag at 2.79 Å [cuboctahedron]", "Zn3": "4 Ag at 2.74 Å and 8 Zn (4 at 2.75 and 4 at 2.82 Å) [cuboctahedron]", "Zn4": "8 Zn (6 at 2.74 and 2 at 2.82 Å), 2 Al at 2.74 Å and 2 Ag at 2.78 Å [cuboctahedron]", "Al": "12 Zn at 2.74 Å [cuboctahedron]"}, "shortest_distances_of_other_pairs_Å": {"Ag–Ag": 3.87, "Al–Al": 3.87, "Ag–Al": 3.93}, "lowest_mixture_of_other_formulas": [{"formula": "AgZn5", "space_group": "P-62m", "share_of_atoms": 0.833, "formation_energy_eV_per_atom": -0.032, "structure_is_from": "OQMD"}, {"formula": "AgZn2", "space_group": "Fd-3m", "share_of_atoms": 0.083, "formation_energy_eV_per_atom": -0.048, "structure_is_by_analogy": true}, {"formula": "Al", "share_of_atoms": 0.083}], "energy_above_that_mixture_meV_per_atom": 53}, "structure": {"cell": {"a": 3.873, "c": 11.88}, "sites": [["Ag", "2g", 0, 0, 0.3311], ["Zn", "1c", 0.5, 0.5, 0], ["Zn", "2e", 0, 0.5, 0.5], ["Zn", "2h", 0.5, 0.5, 0.3354], ["Zn", "4i", 0, 0.5, 0.1631], ["Al", "1a", 0, 0, 0]], "relaxed_in": "r²SCAN", "before_relaxation": {"source": "a calculated one from the Alexandria database", "space_group": "P4/mmm", "cell": {"a": 3.948, "c": 11.981}, "sites": [["Ag", "2g", 0, 0, 0.3296], ["Zn", "1c", 0.5, 0.5, 0], ["Zn", "2e", 0, 0.5, 0.5], ["Zn", "2h", 0.5, 0.5, 0.3357], ["Zn", "4i", 0, 0.5, 0.1618], ["Al", "1a", 0, 0, 0]]}}, "notes_on_the_results": {"notes": ["In a separate calculation of its elastic constants at 0 K, a strain lowered the structure's energy, so it came out mechanically unstable. These values are for it undistorted.", "No lower state came from starting with parallel spins."]}, "run_times": {"relaxation_and_ground_state": ["The learned potential PET-MAD, first guess at the structure, which DFT may not use (12 atoms): 19 s on 4 vCPUs (AMD EPYC).", "r²SCAN single point, 5 runs (12 atoms): from 8 s (243 k-points, light settings) to 15 s (486 k-points) on 4 vCPUs (AMD EPYC), summing to 59 s.", "r²SCAN relaxation, 2 runs (12 atoms): 10 s (486 k-points, 4 steps) and 11 s (196 k-points, 6 steps) on 16 vCPUs (AMD EPYC).", "r²SCAN single point with band energies (12 atoms, 256 k-points, bands at 126 k-points): 10 s on 16 vCPUs (AMD EPYC).", "Together these used 13 vCPU-minutes."]}}